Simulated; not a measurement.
{"formula": "Rh4Zn2InGa", "space_group": "P4/mmm", "property": "plasma frequency and Fermi velocity", "method": {"name": "r²SCAN", "program": "The DFT code and BoltzTraP2 26.3.1", "known_error": "In our tests on 28 metals, its plasma frequencies missed the measured ones by 13% in the median and were mostly too high, most of all in the magnets Fe and FeSn, at 1.7 and 2.6 times the measured."}, "notes": ["BoltzTraP2 interpolated the bands from 180 irreducible k-points. The sums over the Fermi surface are at 300 K, without spin–orbit coupling. The plasma frequency is Drude's, unscreened. All electrons are taken to have one mean free path λ, which isn't calculated. Correlations that make electrons heavier are left out."], "structure": {"cell": {"a": 4.292, "c": 6.132}, "sites": [["Rh", "4i", 0, 0.5, 0.2376], ["Zn", "1a", 0, 0, 0], ["Zn", "1d", 0.5, 0.5, 0.5], ["In", "1b", 0, 0, 0.5], ["Ga", "1c", 0.5, 0.5, 0]], "relaxed_in": "r²SCAN", "starting_structure": "a calculated one from the Open Quantum Materials Database"}, "values": {"plasma_frequency_eV": 5.62, "rms_fermi_velocity_1e5_m_per_s": 7.59, "resistivity_times_mean_free_path_1e-16_ohm_m2": 12.8, "lowest_plasma_frequency_eV": 5.19, "highest_plasma_frequency_eV": 5.82, "resistivity_times_mean_free_path_along_best_axis_1e-16_ohm_m2": 12.1, "resistivity_times_mean_free_path_along_worst_axis_1e-16_ohm_m2": 14.4}, "ground_state": {"method": "r²SCAN", "program": "dft", "energy_above_hull_meV_per_atom": 6, "magnetic_order": "none"}, "notes_on_the_results": {"notes": ["The plasma frequency is 5.82 eV in the ab plane and 5.19 along c, with a root mean square of 5.62. On their own k-mesh, these sums have 0.30 states per eV and atom at the Fermi level.", "The resistivity times λ is 12.1 × 10⁻¹⁶ Ω m² in the ab plane and 14.4 along c, with a harmonic mean of 12.8."]}, "run_times": {"this_property": ["r²SCAN single point with band energies, 2 runs (8 atoms, 392 k-points): 10 s (bands at 75 k-points) and 14 s (bands at 180 k-points) on 4 vCPUs (AMD EPYC).", "r²SCAN single point with band energies (8 atoms, 392 k-points, bands at 320 k-points): 12 s on 16 vCPUs (AMD EPYC).", "BoltzTraP2, band interpolation and Boltzmann transport, 2 runs (8 atoms, 7 bands): 11 s (75 irreducible k-points) and 13 s (180 irreducible k-points) on 4 vCPUs (AMD EPYC).", "Together these used 6.4 vCPU-minutes."]}}